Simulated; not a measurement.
{"formula": "Mn6GaGe", "space_group": "P-6m2", "property": "Bader charges", "method": {"name": "r²SCAN, with Bader's analysis of the density", "program": "our DFT code", "known_error": "In our tests on over 100 crystals, our DFT code's and VASP's mean charges of an element differed by 0.01 e in the median, and by about 0.3 e at most, in perchlorates, where our DFT code's match a calculation with all the electrons."}, "notes": ["Sites are numbered by element in the order of the structure's list, and are given only where an element's atoms differ by 0.05 e or more.", "A range is over the atoms of one site, which the magnetic order or its distortion makes unlike.", "A Bader charge is not an oxidation state: in a salt it's usually smaller, and in an alloy it also counts how the atoms share the space.", "Our own script averages the atoms' charges, and gives any maximum of the density on a bond between two like atoms of a non-metal or metalloid to those atoms.", "Electrons between the atoms, as in an electride, count as an atom's unless the density has a maximum there.", "The remaining notes are on the crystal's structure and ground state.", "r²SCAN can give a metal moments that are too large, or that the real one lacks, and can choose the wrong order.", "r²SCAN's large moments on Mn made several metals' volumes over 5% too large in our tests."], "caution": "The crystal's structure or ground state is in some doubt; see the notes after the results.", "values": {"mean_charges_e": {"Mn": 0.23, "Ga": -0.53, "Ge": -0.85}, "charges_of_unlike_sites_e": {"Mn1": {"from": 0.21, "to": 0.27}, "Mn2": {"from": 0.2, "to": 0.28}}, "mean_basin_volumes_Å3": {"Mn": 12.8, "Ga": 15.9, "Ge": 17.8}}, "structure": {"cell": {"a": 5.385, "c": 4.401}, "sites": [["Mn", "3j", 0.5006, 0.4994, 0], ["Mn", "3k", 0.8337, 0.1663, 0.5], ["Ga", "1a", 0, 0, 0], ["Ge", "1d", "1/3", "2/3", 0.5]], "relaxed_in": "r²SCAN", "starting_structure": "a calculated one from the Materials Project"}, "ground_state": {"method": "r²SCAN", "program": "our DFT code", "energy_above_hull_meV_per_atom": 31, "magnetic_order": "ferrimagnetic"}, "notes_on_the_results": {"notes": ["The remaining notes are on the crystal's structure and ground state.", "A non-collinear magnetic order, of which none was calculated, is likely to be lower.", "In its magnetic order, a distortion strains the crystal by up to 0.5% and shifts atoms by up to 0.09 Å, which is averaged out in the structure that is given."]}, "run_times": {"this_property": ["Our DFT code, r²SCAN single point with Bader charges (8 atoms, 1,100 k-points, spin-polarised): 66 s on 16 vCPUs (AMD EPYC)."]}}